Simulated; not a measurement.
{"formula": "Gd4Zr3O12", "space_group": "P1", "property": "electronic permittivity and Born charges", "method": {"name": "HSE06 perturbation theory, with the ions held, on the structure from r²SCAN, in its magnetic order", "program": "dft", "known_error": "In our tests of HSE06 on 15 magnetic insulators, beside four in which it gave no value or didn't finish, the electronic permittivity was typically 6% from the measured one, and no crystal's mean error was much over 10%, except in two compounds of Eu, whose values were 20 and 51% too high."}, "notes": ["The indices and the reflectance, at normal incidence, hold well below the gap and above the vibrations, and the polarisability is by Clausius and Mossotti's relation. A single permittivity is a mean over directions, and the single index and the reflectance follow from the mean electronic permittivity. The principal indices are listed lowest first, and the birefringence is their spread.", "Tensors have x along a and y in the plane of a and b, and a Born tensor is that of the atom at its site's listed position, with a row for each direction of the field. An element's sites are numbered in the structure's order.", "The structure's stability wasn't tested in HSE06.", "The remaining notes are on the crystal's structure and ground state.", "The gap in r²SCAN is typically 20 to 30% too narrow, by our tests.", "r²SCAN can choose the wrong magnetic order, or give one to a crystal that really has none."], "caution": "The crystal's structure or ground state is in some doubt; see the notes after the results.", "values": {"electronic_permittivity": 4.12, "refractive_index": 2.03, "principal_refractive_indices": [2.007, 2.037, 2.045], "birefringence": 0.039, "reflectance_below_the_gap": 0.115, "electronic_polarisability_Å3_per_formula_unit": 31.2, "electronic_permittivity_tensor": [[4.14, -0.02, -0.04], [-0.02, 4.11, -0.07], [-0.04, -0.07, 4.1]], "born_charges_e": [{"site": "Gd1", "mean": 3.86, "tensor": [[3.58, 0.02, 0.17], [-0.17, 3.84, -0.06], [0.21, -0.15, 4.15]]}, {"site": "Gd2", "mean": 3.94, "tensor": [[3.78, -0.11, -0.2], [-0.14, 4.16, 0.27], [-0.13, 0.28, 3.87]]}, {"site": "Gd3", "mean": 3.88, "tensor": [[3.86, 0.32, -0.21], [0.46, 3.62, 0.06], [-0.2, -0.01, 4.17]]}, {"site": "Gd4", "mean": 3.87, "tensor": [[4.04, -0.02, -0.13], [-0.23, 4.0, 0.21], [-0.07, 0.25, 3.57]]}, {"site": "Zr1", "mean": 5.08, "tensor": [[5.37, 0.36, -0.03], [0.36, 5.04, -0.12], [0.15, -0.27, 4.84]]}, {"site": "Zr2", "mean": 5.38, "tensor": [[5.71, -0.66, -0.46], [-0.37, 5.45, -0.9], [-0.64, -0.52, 4.98]]}, {"site": "Zr3", "mean": 5.16, "tensor": [[5.06, 0.02, 0.47], [0.06, 5.03, -0.18], [0.27, -0.24, 5.38]]}, {"site": "O1", "mean": -2.61, "tensor": [[-3.39, -0.77, -0.17], [-0.82, -2.15, -0.11], [-0.24, -0.13, -2.29]]}, {"site": "O2", "mean": -2.6, "tensor": [[-2.21, 0.15, -0.14], [0.17, -2.94, 0.65], [-0.04, 0.68, -2.65]]}, {"site": "O3", "mean": -2.57, "tensor": [[-2.03, 0.31, -0.25], [0.29, -2.82, 0.27], [-0.24, 0.33, -2.87]]}, {"site": "O4", "mean": -2.58, "tensor": [[-2.37, 0.23, 0.06], [0.29, -3.09, -0.4], [0.12, -0.53, -2.26]]}, {"site": "O5", "mean": -2.58, "tensor": [[-2.66, 0.07, 0.04], [0.07, -2.97, -0.64], [0.06, -0.71, -2.1]]}, {"site": "O6", "mean": -2.58, "tensor": [[-2.06, 0.12, -0.36], [0.1, -2.39, 0.26], [-0.31, 0.27, -3.28]]}, {"site": "O7", "mean": -2.59, "tensor": [[-2.8, -0.13, -0.2], [0.07, -2.73, -0.12], [-0.06, -0.01, -2.24]]}, {"site": "O8", "mean": -2.57, "tensor": [[-3.1, -0.24, 0.09], [-0.33, -2.42, 0.01], [0.04, -0.08, -2.2]]}, {"site": "O9", "mean": -2.62, "tensor": [[-2.22, -0.15, 0.34], [-0.22, -2.51, 0.5], [0.35, 0.51, -3.12]]}, {"site": "O10", "mean": -2.66, "tensor": [[-2.72, 0.21, 0.29], [0.21, -2.34, 0.35], [0.13, 0.26, -2.91]]}, {"site": "O11", "mean": -2.61, "tensor": [[-3.41, 0.45, 0.5], [0.45, -2.19, 0.01], [0.48, -0.05, -2.21]]}, {"site": "O12", "mean": -2.6, "tensor": [[-2.42, -0.17, 0.2], [-0.23, -2.58, -0.07], [0.12, 0.13, -2.81]]}]}, "structure": {"cell": {"a": 6.436, "b": 6.451, "c": 6.45, "alpha": 98.64, "beta": 99.85, "gamma": 99.16}, "sites": [["Gd", "1a", 0, 0, 0], ["Gd", "1a", 0.0926, 0.558, 0.254], ["Gd", "1a", 0.5329, 0.3015, 0.1723], ["Gd", "1a", 0.6974, 0.8347, 0.4734], ["Zr", "1a", 0.2514, 0.0898, 0.5564], ["Zr", "1a", 0.3866, 0.6921, 0.8578], ["Zr", "1a", 0.7775, 0.3944, 0.7242], ["O", "1a", 0.0728, 0.6033, 0.895], ["O", "1a", 0.2147, 0.2568, 0.302], ["O", "1a", 0.322, 0.7774, 0.5518], ["O", "1a", 0.3385, 0.0048, 0.9349], ["O", "1a", 0.4441, 0.3763, 0.7714], ["O", "1a", 0.4631, 0.6404, 0.1716], ["O", "1a", 0.5698, 0.1387, 0.4783], ["O", "1a", 0.7074, 0.7452, 0.8079], ["O", "1a", 0.8141, 0.5067, 0.4468], ["O", "1a", 0.8194, 0.2851, 0.0212], ["O", "1a", 0.9794, 0.1396, 0.6794], ["O", "1a", 0.988, 0.8807, 0.3076]], "relaxed_in": "r²SCAN", "starting_structure": "a guess, made by putting other elements into another crystal's structure, and relaxing or resizing it with learned potentials"}, "ground_state": {"method": "r²SCAN", "program": "dft", "energy_above_hull_meV_per_atom": 10, "magnetic_order": "ferrimagnetic"}, "notes_on_the_results": {"notes": ["The remaining notes are on the crystal's structure and ground state.", "The crystal lies 10 meV per atom above another structure of this formula, one built by analogy with a form of Y₄Zr₃O₁₂, in space group P-1.", "Its opposed Gd moments are equal, as in an antiferromagnet, and it counts as ferrimagnetic only because no symmetry relates their sites."]}, "run_times": {"this_property": ["HSE06 single point (19 atoms, 18 k-points, spin-polarised): 88 s on 16 vCPUs (AMD EPYC).", "HSE06 DFPT permittivity and Born charges with their ground state (19 atoms, 18 k-points, spin-polarised): 11 min on 32 vCPUs (AMD EPYC).", "Together these used 6.3 vCPU-hours."]}}